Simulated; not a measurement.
{"fragment": "Al(CH3CH(CH2)CH3)Br", "formula": "AlC4H9Br", "abbreviations": {"CH3CH(CH2)CH3": "isobutyl, C4H9"}, "face": "D0₂₃-ZrAl₃(110)", "about": "Part of a network of reactions for the thermal atomic layer deposition of ZrAl3 on itself. The slab was cut from the crystal at rev-vdW-DF2's lattice (a = 4.007, c = 17.296 Å), and is 8.6 Å thick, with its lowest 57% of atoms held and Al outermost. In rev-vdW-DF2 it had the lowest surface energy of 26 endings of 5 low-index faces that aren't polar, each in its smallest cell, at chemical potentials midway between those of the film's equilibria with its two neighbouring solids. In rev-vdW-DF2's tests of this slab with Cl, CO and an adatom, a finer k-mesh than the energies' moved an energy of adsorption by up to 0.03 eV (1.9%), a wider cell (where the site was the same) by 0.01 eV (0.7%), and more held layers by 0.05 eV (3.6%), where the percentages are of those energies' mean size. The film is taken to be this form of the crystal, though it may grow in another, or be amorphous.", "method": "Plane-wave PAW DFT. rev-vdW-DF2 made the structures and vibrations, from starts that learned potentials proposed, and r²SCAN+rVV10, optB88-vdW and RPBE are single points on those structures. optB88-vdW is close kin to rev-vdW-DF2, so their agreement shows little, and RPBE has no dispersion, so it binds large fragments too weakly. A star marks what is adsorbed. Each fragment is alone in its cell on a clean face, where a film that grows is crowded and rough. Energies are electronic, with no zero-point energy unless they say so. The slab is Al66Zr18, with its lowest 48 atoms held, in a cell of 1.47 nm² by 27.5 Å, with a dipole correction. Its k-mesh is 2×2 shifted for structures and 3×3 shifted for energies, which are extrapolated from a Gaussian smearing of 0.2 eV. Each energy had a search for lower electronic states. rev-vdW-DF2's also tested for a magnet, and the other methods have spin only where it found one. Free molecules and solids were relaxed in rev-vdW-DF2 too, in cells and meshes of their own, and each method has one cutoff for them and the slab. Atoms count as bonded within 1.22 times the sum of their covalent radii plus 0.1 Å, and hollows of different stacking aren't told apart. Wavenumbers are with the slab held still, so by the reduced mass the stretch of a bond to one of its atoms is too low, by up to about half where that atom is much the lighter.", "search": "The learned potential PET-MAD relaxed 112 starts, which were made by docking it at random sites. It then tried 96 changes to the lowest. Another learned potential relaxed 144 more starts. DFT relaxed 5 of the proposed structures.", "known_errors": ["Against 9 binding energies of H, O and small molecules on Ru, Rh and Ir, derived from measurements, the mean absolute error was 0.33 eV (29% of the mean size) in rev-vdW-DF2, 0.49 (43%) in r²SCAN+rVV10, 0.33 (29%) in optB88-vdW and 0.29 (25%) in RPBE. In rev-vdW-DF2, all of them were too strong. RPBE's error is mostly that of NH₃ and two alkanes, which it binds too weakly or not at all. In rev-vdW-DF2, 7 differences between them of over 0.2 eV (0.61 on average) were 25% off, and 100% had the right sign. So rev-vdW-DF2 missed our pass mark (0.2 eV and 25%, with differences under 50% off and 85% right in sign). Trends between faces are barely tested. No measured case had a halogen, a precursor or a large ligand, or was on Mo or a compound.", "In all 26 whole reactions that were checked against tabulated enthalpies (of metal halides, carbonyls and RuO₄), all four methods put the way from the gaseous precursor to the film too far uphill, by a mean 1.6 to 1.9 eV a molecule (47% to 57% of the mean size). Their spread doesn't show this error, and how it's shared among the steps is unknown.", "A random 75 early fragments were searched again, about three times as hard and from another seed. In rev-vdW-DF2 that found a state over 0.1 eV lower (3% of a mean formation energy) in 6 of them, by at most 0.8 eV. The larger ones among them had had about 50 to 65 starts on PET-MAD, where later ones have 112."], "first_starts_that_became_something_else_on_PET-MAD": {"Al(CH3CH(CH2)CH3)* + Br*": 20}, "formation_energy_eV": {"reaction": "Al(solid) + HBr(g) + 4 CH4(g) → Al(CH3CH(CH2)CH3)Br* + 4 H2(g)", "rev-vdW-DF2": 0.04, "r²SCAN+rVV10": 0.3, "optB88-vdW": -0.13, "RPBE": 1.44, "range": "1.57 eV, 329% of their mean size (0.43 eV without RPBE)", "signs": "differ"}, "in_rev-vdW-DF2": {"bonded": "Al to 4 Al and 1 Zr; Br to 1 Al", "bonds_to_the_slab_Å": {"Al1–Zr(s)": [2.8], "Al1–Al(s)": [2.85, 2.98, 3.04, 3.17], "Br2–Al(s)": [2.56]}, "own_bonds_Å": {"Al1–Br2": 2.57, "Al1–C3": 1.99, "C3–C6": 1.54, "C6–C8": 1.53, "C6–C12": 1.53}, "bader_charge_e": -0.58, "bader_charges_e": {"Al1": 0.98, "Br2": -0.82, "C3": -0.67, "C6": 0.08, "C8": 0.02, "C12": 0.03}, "work_function_eV": {"clean": 4.21, "with_it": 4.22}, "d_band_centre_of_the_bonded_atoms_when_clean_eV": 1.24, "largest_move_of_a_slab_atom_Å": 0.09, "poses_and_their_eV_above_it_on_the_structures_mesh": [["Al to 4 Al and 1 Zr; Br to 1 Al", 0.0], ["Al to 4 Al and 1 Zr; Br to 1 Al", 0.04], ["Al to 4 Al and 1 Zr; Br to 1 Al", 0.05]], "structure_Å": "Al1 0.00 0.00 1.32; Br2 0.13 2.26 2.54; C3 -0.08 -1.31 2.81; H4 -0.30 -0.79 3.76; H5 -0.95 -1.96 2.60; C6 1.18 -2.19 2.98; H7 1.44 -2.63 1.99; C8 2.38 -1.35 3.42; H9 3.29 -1.97 3.51; H10 2.60 -0.54 2.71; H11 2.19 -0.89 4.40; C12 0.94 -3.36 3.92; H13 0.11 -4.00 3.56; H14 0.67 -3.00 4.93; H15 1.83 -4.00 4.01; Zr(s) 0.09 0.19 -1.48; Al(s) -0.43 2.67 0.08; Al(s) -2.45 0.67 0.01; Al(s) 2.71 -0.34 -0.30; Al(s) 0.69 -2.44 -0.36"}, "run_times": ["a search for a fragment's poses with the learned potential PET-MAD (99 atoms): 786 s on 16 vCPUs (AMD EPYC).", "relaxations with a learned potential, and not DFT (99 atoms): 43 s on one shared H100.", "rev-vdW-DF2 relaxation of a slab, 6 runs (84 to 99 atoms): 34 to 364 s each on 16 vCPUs (AMD EPYC, Intel Xeon).", "rev-vdW-DF2 single point on a slab, with a search for lower electronic states, 3 runs (84 to 99 atoms): 20 to 343 s each on 16 vCPUs (AMD EPYC, Intel Xeon).", "r²SCAN+rVV10 single point on a slab, with a search for lower electronic states, 2 runs (84 to 99 atoms): 112 to 345 s each on 16 vCPUs (AMD EPYC, Intel Xeon).", "optB88-vdW single point on a slab, with a search for lower electronic states, 2 runs (84 to 99 atoms): 71 to 104 s each on 16 vCPUs (AMD EPYC, Intel Xeon).", "RPBE single point on a slab, with a search for lower electronic states, 2 runs (84 to 99 atoms): 29 to 30 s each on 16 vCPUs (AMD EPYC).", "rev-vdW-DF2 force constants of an adsorbate by finite differences in the DFT code, 3 runs (99 atoms): 354 to 485 s each on 16 vCPUs (AMD EPYC)."]}